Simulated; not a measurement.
{"formula": "La2Rh5Cu2Sb", "space_group": "P4/mbm", "property": "Bader charges", "method": {"name": "r²SCAN, with Bader's analysis of the density", "program": "our DFT code", "known_error": "In our tests on over 100 crystals, our DFT code's and VASP's mean charges of an element differed by 0.01 e in the median, and by about 0.3 e at most, in perchlorates, where our DFT code's match a calculation with all the electrons."}, "notes": ["A Bader charge is not an oxidation state: in a salt it's usually smaller, and in an alloy it also counts how the atoms share the space.", "Our own script averages the atoms' charges, and gives any maximum of the density on a bond between two like atoms of a non-metal or metalloid to those atoms.", "Electrons between the atoms, as in an electride, count as an atom's unless the density has a maximum there.", "The values leave out spin–orbit coupling."], "values": {"mean_charges_e": {"La": 1.48, "Rh": -0.58, "Cu": -0.1, "Sb": 0.13}, "mean_basin_volumes_Å3": {"La": 18.8, "Rh": 18.3, "Cu": 11.7, "Sb": 20.7}}, "structure": {"cell": {"a": 9.529, "c": 3.815}, "sites": [["La", "4g", 0.1742, 0.6742, 0], ["Rh", "2c", 0, 0.5, 0.5], ["Rh", "8j", 0.0687, 0.2094, 0.5], ["Cu", "4g", 0.3774, 0.8774, 0], ["Sb", "2a", 0, 0, 0]], "relaxed_in": "r²SCAN", "starting_structure": "a calculated one from the Alexandria database"}, "ground_state": {"method": "r²SCAN", "program": "our DFT code", "energy_above_hull_meV_per_atom": 40, "magnetic_order": "none"}, "run_times": {"this_property": ["Our DFT code, r²SCAN single point with Bader charges (20 atoms, 252 k-points): 41 s on 16 vCPUs (Intel Xeon)."]}}